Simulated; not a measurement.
{"step": "Si• + H₂ → Si–H + H", "site": "a dangling bond on Si, backed by three C", "place": "0.8 Å into the 4H-SiC from interface 1, the Si face, (0001), of 4H-SiC under Al₂O₃", "stack": "Al₂O₃ on 4H-SiC(0001)", "series": ["a molecule that passivates one dangling bond and frees an H atom (at H158, a dangling bond on Si, backed by three C) in a stack of Al₂O₃ on 4H-SiC(0001), by the molecule", "the step X• + H₂ → X–H + H (X is the site's own atom), at the dangling bonds in a stack of Al₂O₃ on 4H-SiC(0001)"], "model": "The clean cell has 285 atoms and is 11.1 × 11.1 Å in the plane. It repeats 12 Å of 4H-SiC and 12 Å of amorphous Al₂O₃, with no vacuum. The cell is a periodic stack of 12 Å of 4H-SiC(0001), at its own r²SCAN lattice in the plane, and 12 Å of amorphous Al₂O₃, of about 3.1 g/cm³. The channel's two faces have 13 Si–O, 7 C–Al, 6 C–O, 2 C–H and 2 Si–H bonds. The film has just enough oxygen to close every shell. The learned potentials NEP89 and PET-MAD melted the film and cooled it over about 90 ps, with restraints that kept the faces' chosen bonds, the layers and a small dipole, and kept it from crystallising. It was chosen from several such quenches for a clean gap and a weak field in the channel, in r²SCAN. r²SCAN made and undid 12 defects in it, to let it settle, and relaxed its atoms and its period. A real interface has many local structures, and this is only one model. The disorder of so small a cell leaves a built-in field of about 0.9 V/nm in the film, in HSE06, which shifts its levels with depth.", "method": "Plane-wave PAW DFT in our DFT code, with waves that fade out about a cutoff of 510 eV and end at 561, the one k-point (¼, ¼, ¼) and 0.01 eV of Gaussian smearing. A model of springs sketched routes for this step, with its possible partners and the sides from which they meet. PET-MAD and another learned potential followed those, and proposed 3 routes. The meta-GGA r²SCAN took a single point at each one's top, and relaxed the ends of each, with all atoms free in a fixed lattice. It ran a climbing-image nudged elastic band of five inner images on 1 of them. The screened hybrid HSE06 then relaxed that route's ends and band again. The values in the double range-separated hybrid HISS and the long-range corrected hybrid LC-ωPBE are single points on HSE06's structures. The values in r²SCAN+rVV10 and the GGA RPBE are single points on r²SCAN's structures. The periodic images of each stage's fitted dipole are removed by this study's own model of layered dielectrics. Every functional's start, top and end were solved with a search for lower electronic states. This is one step at one site of one model, and another mechanism can be lower. The energies have no vibrations, tunnelling or temperature.", "known_errors": "Against 10 measured activation energies of H₂'s reaction with dangling bonds and of the H's loss, with zero-point terms, HSE06 was 0.35 eV off on average (16% of their size). That missed our marks, but beat predicting no change between like cases. The others' mean misses were: HISS 0.36 eV (17%), r²SCAN 0.39 eV (18%). At the Si and Ge of a channel, its barriers counted from H₂ in the gas were on average 0.33 eV too low (21%), and its energies to free an H atom 0.48 eV too high (18%). Some of the measured barriers count from H₂ dissolved in the oxide, which could move that first error by 0.1 eV (6%) either way. Those are all in Si, SiGe, SiC or SiO₂, and no other material's, passivant's or step's energy was checked. In 162 cases drawn at random, a wider search from another seed found a top over 0.1 eV lower in r²SCAN for 11, by up to 1.05 eV (65% of its barrier). In 124 cases, VASP's r²SCAN barrier on the same structures differed by 0.01 eV on average (0.9%). A site alone was relaxed once from the clean stack's structure, with no search for lower forms. ", "conventions": "The reaction energy is the end's less the start's. Each is this route's own local minimum, with the reactants or the products side by side, and their lowest form can lie well under it. Atoms keep their numbers in the clean stack, but for added ones and the site's own H, which follow those, and z runs across the layers. Each near atom is given in one periodic image, so a bond may cross the cell's edge. An IAO charge is an atom's charge in our DFT code's intrinsic atomic orbitals.", "bonds_in_HSE06": {"broken": ["H286–H287"], "formed": ["Si143–H286"]}, "barrier_eV": {"HSE06": 0.56, "HISS": 0.54, "LC-ωPBE": 0.52, "r²SCAN": 0.52, "r²SCAN+rVV10": 0.51, "RPBE": 0.65}, "reverse_barrier_eV": {"HSE06": 0.08, "HISS": 0.1, "LC-ωPBE": 0.15, "r²SCAN": 0.08, "r²SCAN+rVV10": 0.08, "RPBE": 0.1}, "reaction_energy_eV": {"HSE06": 0.47, "HISS": 0.44, "LC-ωPBE": 0.37, "r²SCAN": 0.44, "r²SCAN+rVV10": 0.43, "RPBE": 0.55}, "eV over the neutral dangling bond alone and H₂ in the gas": {"start": {"HSE06": 0.25, "HISS": 0.2, "LC-ωPBE": 0.25, "r²SCAN": 0.17, "r²SCAN+rVV10": 0.06, "RPBE": 0.5}, "top": {"HSE06": 0.8, "HISS": 0.75, "LC-ωPBE": 0.76, "r²SCAN": 0.7, "r²SCAN+rVV10": 0.57, "RPBE": 1.15}, "end": {"HSE06": 0.72, "HISS": 0.65, "LC-ωPBE": 0.61, "r²SCAN": 0.61, "r²SCAN+rVV10": 0.49, "RPBE": 1.05}}, "eV over the neutral passivated site alone and a free H atom": {"start": {"HSE06": -0.39, "HISS": -0.36, "LC-ωPBE": -0.28, "r²SCAN": -0.57, "r²SCAN+rVV10": -0.65, "RPBE": -0.37}, "top": {"HSE06": 0.16, "HISS": 0.19, "LC-ωPBE": 0.23, "r²SCAN": -0.04, "r²SCAN+rVV10": -0.14, "RPBE": 0.27}, "end": {"HSE06": 0.08, "HISS": 0.09, "LC-ωPBE": 0.08, "r²SCAN": -0.13, "r²SCAN+rVV10": -0.21, "RPBE": 0.17}}, "reaction_energy_between_the_separated_parts_eV": {"HSE06": 0.64, "HISS": 0.56, "LC-ωPBE": 0.53, "r²SCAN": 0.74, "r²SCAN+rVV10": 0.71, "RPBE": 0.88}, "agreement_of_the_functionals": {"spread_of_the_barrier": "0.14 eV, or 25% of HSE06's barrier", "all_give_the_reaction_energy_one_sign": true}, "paths": {"HSE06": {"distance_along_it_angstrom": [0.0, 0.55, 1.21, 1.67, 2.32, 2.97, 3.49], "uncorrected_energy_eV": [0.0, 0.04, 0.19, 0.56, 0.51, 0.5, 0.47], "lengths_angstrom": {"Si143–H286": [2.76, 2.41, 2.0, 1.54, 1.49, 1.49, 1.49], "H286–H287": [0.75, 0.75, 0.79, 1.38, 2.09, 2.65, 3.12]}}, "r²SCAN": {"distance_along_it_angstrom": [0.0, 0.52, 1.18, 1.66, 2.21, 2.89, 3.43], "uncorrected_energy_eV": [0.0, 0.03, 0.19, 0.52, 0.51, 0.48, 0.44], "lengths_angstrom": {"Si143–H286": [2.73, 2.39, 1.98, 1.54, 1.5, 1.49, 1.49], "H286–H287": [0.75, 0.76, 0.8, 1.44, 2.03, 2.65, 3.13]}}}, "hydrogen's_vibrations_in_r²SCAN": {"moving_atoms_with_all_others_held": ["H286", "H287"], "harmonic_modes_per_cm": {"start": [206, 226, 293, 403, 517, 4293], "top": ["333i", 245, 438, 803, 827, 1662], "end": [324, 435, 574, 792, 808, 2118], "H₂ in the gas": [4437]}, "zero_point_energy_to_add_eV": {"barrier": {"H": -0.122, "D": -0.086}, "top_over_H₂_in_the_gas": {"H": -0.03, "D": -0.02}, "reverse_barrier": {"H": -0.067, "D": -0.047}, "reaction_energy": {"H": -0.055, "D": -0.039}}}, "rates": {"about": "Estimates as (kT/h) exp(−barrier/kT), with any zero-point term above, and with no entropy or tunnelling. They are for atoms that already lie as at that end, so the supply of a reactant isn't in them. A barrier under 0.15 eV has none, nor has a path with no top between its ends, or an end that is held or that lies over a dip. The isotope ratio is from the harmonic partition functions of the modes above. An error of 0.1 eV is a factor of 18 at 125 °C, and of 6 at 400 °C.", "forward at 125 °C": {"log10_per_second": {"HSE06": 7.4, "HISS": 7.6, "LC-ωPBE": 7.9, "r²SCAN": 7.9, "r²SCAN+rVV10": 8.0, "RPBE": 6.2}, "spread_in_decades": 1.8, "rate_over_that_with_D_for_every_moving_H": 4.4}, "forward at 400 °C": {"log10_per_second": {"HSE06": 9.9, "HISS": 10.0, "LC-ωPBE": 10.2, "r²SCAN": 10.2, "r²SCAN+rVV10": 10.2, "RPBE": 9.2}, "spread_in_decades": 1.0, "rate_over_that_with_D_for_every_moving_H": 2.8}}, "electrons_in_HSE06": {"gap of 4H-SiC, eV": 3.13, "start": {"iao_charges": {"H286": 0.0, "H287": 0.01, "Si143": 0.79}, "hirshfeld_spins": {"Si143": 0.53}, "localised orbitals over the valence edge of 4H-SiC": [{"eV": 0.93, "spin": "up", "filling": 1.0, "largest_shares": {"Si143": 0.43, "H286": 0.09, "C126": 0.07, "C127": 0.07}}, {"eV": 3.22, "spin": "down", "filling": 0.0, "largest_shares": {"Si143": 0.34, "H286": 0.07}}]}, "top": {"iao_charges": {"H286": -0.12, "H287": 0.01, "Si143": 0.94}, "hirshfeld_spins": {"H287": 0.59, "Si143": 0.11}, "localised orbitals over the valence edge of 4H-SiC": [{"eV": 0.1, "spin": "up", "filling": 1.0, "largest_shares": {"H287": 0.44, "H286": 0.16, "Si143": 0.08}}]}, "end": {"iao_charges": {"H286": -0.13, "H287": 0.09, "Si143": 0.94}, "hirshfeld_spins": {"H287": 0.61, "Al179": 0.09}, "localised orbitals over the valence edge of 4H-SiC": [{"eV": 2.66, "spin": "down", "filling": 0.0, "largest_shares": {"H287": 0.56}}]}}, "ends_in_HSE06": {"start": [{"atom": "H286", "bonds_angstrom": {"H287": 0.746}}, {"atom": "H287", "bonds_angstrom": {"H286": 0.746}}, {"atom": "Si143", "bonds_angstrom": {"C131": 1.871, "C127": 1.886, "C126": 1.887}, "bond_angles_degrees": [110.3, 110.7, 111.8]}], "end": [{"atom": "H286", "bonds_angstrom": {"Si143": 1.492}}, {"atom": "H287", "bonds_angstrom": {}}, {"atom": "Si143", "bonds_angstrom": {"H286": 1.492, "C131": 1.87, "C127": 1.886, "C126": 1.886}, "bond_angles_degrees": [107.5, 108.1, 109.6, 110.1, 110.2, 111.2]}]}, "near_atoms_in_HSE06_angstrom": {"start": {"H287": [0.17, 0.26, 0.56], "H286": [0.05, 0.06, -0.15], "O257": [-1.37, -2.04, 0.99], "O199": [-2.44, 0.67, 0.98], "O162": [1.65, 1.91, -1.17], "O215": [2.4, 0.42, 1.49], "Si143": [-0.52, -0.18, -2.84], "Al274": [-2.74, -1.0, 0.19], "O161": [2.72, -0.67, -1.09], "Al175": [2.84, 1.03, -0.2], "Al179": [-0.85, -2.03, 2.67], "O196": [-0.76, 1.6, 3.07], "Al269": [2.7, -1.27, 1.96], "O153": [-2.49, -2.38, -1.13], "C131": [1.19, 0.31, -3.42], "O154": [-3.45, 0.48, -1.13], "Al185": [-2.45, 0.75, 2.73], "O275": [0.94, -2.04, 3.01], "Si147": [1.6, 2.03, -2.76], "C127": [-1.83, 1.05, -3.41], "C126": [-0.95, -1.92, -3.42], "O258": [-2.04, -0.88, 3.51], "Si144": [-1.4, 2.77, -2.8], "Si142": [0.35, -3.14, -2.83], "Si138": [-2.65, -2.4, -2.81], "Si116": [1.18, 0.31, -5.31], "Si112": [-1.81, 1.05, -5.3], "Si111": [-0.95, -1.91, -5.32]}, "top, those over 0.1 Å from the start": {"H287": [0.0, 0.0, 0.0], "H286": [-0.47, -0.18, -1.28]}, "end, those over 0.1 Å from the start": {"H287": [0.06, -0.13, 1.73], "H286": [-0.55, -0.21, -1.33]}}, "run_times": ["r²SCAN relaxation in our DFT code (285 atoms): 49 s on 16 vCPUs (AMD EPYC).", "r²SCAN single point with a search for lower states in our DFT code, 5 runs (284 to 286 atoms): 80 to 250 s each on 16 vCPUs (AMD EPYC, Intel Xeon).", "sketches of the reaction's routes from a model of springs: 4 s on 2 vCPUs (AMD EPYC).", "searches for saddles and their ends with a learned potential, and not DFT (286 atoms): 23 s on one shared H100.", "r²SCAN single point in our DFT code, 3 runs (286 atoms): 52 to 70 s each on 16 vCPUs (AMD EPYC, Intel Xeon).", "r²SCAN relaxation of a reaction's end in our DFT code, 7 runs (284 to 286 atoms): 124 to 618 s each on 16 vCPUs (AMD EPYC, Intel Xeon).", "search of the reaction's routes with the learned potential PET-MAD (286 atoms): 1,399 s on 16 vCPUs (AMD EPYC).", "r²SCAN elastic band in our DFT code (286 atoms): 1,521 s on 16 vCPUs (Intel Xeon).", "HSE06 relaxation in our DFT code (285 atoms): 221 s on 16 vCPUs (AMD EPYC).", "HSE06 single point with a search for lower states in our DFT code, 5 runs (284 to 286 atoms): 29 to 43 s each on one H200.", "HSE06 relaxation of a reaction's end in our DFT code, 3 runs (284 to 286 atoms): 19 to 20 s each on one H200.", "HSE06 elastic band in our DFT code (286 atoms): 161 s on one H200.", "HISS single point with a search for lower states in our DFT code, 4 runs (285 to 286 atoms): 48 to 75 s each on one H200.", "HISS single point with a search for lower states in our DFT code (284 atoms): 48 s on one H100.", "RPBE single point with a search for lower states in our DFT code, 5 runs (284 to 286 atoms): 59 to 304 s each on 16 vCPUs (AMD EPYC, Intel Xeon).", "r²SCAN+rVV10 single point with a search for lower states in our DFT code, 5 runs (284 to 286 atoms): 79 to 166 s each on 16 vCPUs (AMD EPYC, Intel Xeon).", "LC-ωPBE single point with a search for lower states in our DFT code, 5 runs (284 to 286 atoms): 51 to 71 s each on one H200.", "r²SCAN displacements of hydrogen in our DFT code, 3 runs (286 atoms): 384 to 1,400 s each on 16 vCPUs (AMD EPYC, Intel Xeon)."]}